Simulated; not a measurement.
{"title": "Diffusion of Ta through NiAl, by Ni vacancies", "series": ["Guests in NiAl, on the Ni site", "Ta in intermetallic compounds, on a host atom's site"], "method": "Plane-wave PAW DFT in our DFT code, in a neutral periodic cell of the ideal crystal, of fixed size, at 0 K, with no zero-point energy or spin–orbit coupling. The learned potential PET-OMat-S 1.0 proposed starting structures, and gives none of the values. r²SCAN relaxed them with quicker settings: a 2×2×2 k-mesh, a smearing of 0.2 eV, coarser grids, larger cores for a host's late metals, and plane waves that fade out around 390 eV. r²SCAN's energies are single points at those structures, on a 6×6×6 mesh (interpolated from a coarser one) with that cutoff at 510 eV and a search for lower electronic and magnetic states, and are extrapolated from a smearing of 0.1 eV to none. PBEsol, RPBE and optB86b-vdW gave single points on the coarse mesh, with spin only where r²SCAN has moments and with those structures stretched to each one's own lattice, and take r²SCAN's correction for the mesh. Tantalum has 13 valence electrons.", "search": "The potential found 7 forms and tried 34 paths between them. r²SCAN then made 8 relaxations, screened the saddles that could matter by single points, and made 5 climbing-image elastic bands, from bent starts. No saddle's vibrations were calculated. The search allows one vacancy, within 5.2 Å of the guest, and at most one host atom on a wrong site, so it leaves out clusters of vacancies. This is diffusion through the perfect lattice, while in a real film grain boundaries are often much faster.", "definitions": "The migration barrier is the highest saddle of the lowest path found on which the guest can travel without end, over the defect's lowest form. The pair has to travel as a whole, so the vacancy must also get round the guest, or leave it and come back. A binding energy is positive where the two attract. The activation energies are the highest saddle over the lone guest on its site, with and without the cost of making the vacancy, and hold at low temperature while few guests are paired. But where a vacancy costs less than the binding energy, most guests on these sites are paired in equilibrium, so the one with equilibrium vacancies counts from the pair, and equals the migration barrier. Clusters aren't allowed for. A guest that prefers another sort of site has to pay that difference too. A removed host atom goes to a reservoir at either of two limits. Each is where the host meets that pure element (face-centred cubic Ni; face-centred cubic Al) or, if that comes first, where the other element's vacancies cost nothing. Each method has its own limits, which are named as in r²SCAN. These are outer bounds, which ignore antisites, the host's other compounds and any that the guest would form. A relaxation volume is by how much the defect would swell a free crystal, and directions are on the conventional cell's three axes.", "known_errors": "Against measurements, the main method's activation energies with equilibrium vacancies, taken at a pure element's chemical potential or midway between the two and not at these records' narrower limits, were 51% off on average (2.25 eV, and at worst 101% too high, for Mo in MoSi₂) for 10 cases in TiC, ZrC, NbC, NiAl, MoSi₂, TiSi₂, CoSi₂ and TiN, and 9 were too high. That misses our mark for the values. The other functionals erred alike. The cell's size and the search's limits explain a part. The rest, which wasn't tested, is probably that real samples are off stoichiometry, and diffuse by clusters of defects or along boundaries. So diffusion in a real film may be many decades faster. The barrier wasn't checked apart from the other terms. In tests, a final mesh 1.6 times as dense moved 9 barriers by 0.01 eV on average (0.4% of their size, and 0.03 eV at most), and 21 vacancies' formation energies by 0.03 eV on average (1.4% of their size, and 0.13 eV at most). Cells of twice the size moved 14 barriers by 0.09 eV on average (3.0% of their size, and 0.39 eV at most), and 12 vacancies' formation energies by 0.07 eV on average (2.3% of their size, and 0.29 eV at most). VASP in our DFT code's place moved 7 barriers by 0.01 eV on average (0.3% of their size, and 0.02 eV at most), and 4 vacancies' formation energies by 0.01 eV on average (0.3% of their size, and 0.02 eV at most). The search can miss a lower path or form. Of 53 routes that a test searched again, twice as hard and with other potentials, 4 ended with a saddle or a resting form over 0.1 eV lower, and 2 with one that much higher, by up to 23% of the barrier. Binding energies are less sure in proportion. The denser mesh moved 7 of them by 0.03 eV on average (9% of their size, and 0.06 eV at most), and the larger cells moved 10 by 0.04 eV (10%, and 0.14 eV at most).", "doubts": ["Some of these results are doubtful; see the notes after them."], "host": {"name": "NiAl", "structure": "CsCl type", "space_group": "Pm-3m (221)", "r²SCAN lattice constants, Å": [2.864, 2.864, 2.864], "r²SCAN bulk modulus, GPa": 176, "supercell": "108 sites, at least 12.15 Å from their images", "formation energy, eV per atom": {"r²SCAN": -0.67, "PBEsol": -0.67, "RPBE": -0.64, "optB86b-vdW": -0.66}, "r²SCAN mean Bader charges, e": {"Ni": -1.94, "Al": 1.94}, "r²SCAN chemical potentials, in eV from the pure elements'": {"Ni-rich": {"Ni": 0.0, "Al": -1.34}, "Al-rich (where Ni vacancies cost nothing)": {"Ni": -1.06, "Al": -0.29}}}, "values": {"migration barrier, eV": {"r²SCAN": 2.83, "PBEsol": 2.66, "RPBE": 2.4, "optB86b-vdW": 2.49}, "vacancy's formation energy, eV": {"against pure Ni": {"r²SCAN": 1.06, "PBEsol": 1.12, "RPBE": 1.04, "optB86b-vdW": 1.06}, "Ni-rich": {"r²SCAN": 1.06, "PBEsol": 1.12, "RPBE": 1.04, "optB86b-vdW": 1.06}, "Al-rich (where Ni vacancies cost nothing)": {"r²SCAN": 0.0, "PBEsol": 0.0, "RPBE": 0.0, "optB86b-vdW": 0.0}}, "activation energy with equilibrium vacancies, eV": {"Ni-rich": {"r²SCAN": 3.71, "PBEsol": 3.61, "RPBE": 3.28, "optB86b-vdW": 3.39}, "Al-rich (where Ni vacancies cost nothing)": {"r²SCAN": 2.83, "PBEsol": 2.66, "RPBE": 2.4, "optB86b-vdW": 2.49}}, "binding energy of the lowest pair, eV": {"r²SCAN": 0.18, "PBEsol": 0.17, "RPBE": 0.17, "optB86b-vdW": 0.17}, "activation energy at a fixed concentration of vacancies, eV": {"r²SCAN": 2.65, "PBEsol": 2.49, "RPBE": 2.24, "optB86b-vdW": 2.32}, "r²SCAN binding energy of a pair 4.96 Å apart, partly with the quicker settings, eV": 0.04, "the path's highest hop that moves the guest": {"in which": "an atom of Al moves 2.43 Å and the guest moves 2.35 Å", "its top over the lowest pair, eV": {"r²SCAN": 1.6, "PBEsol": 1.57, "RPBE": 1.51, "optB86b-vdW": 1.58}}, "directions": "That barrier is for travel in all three dimensions.", "agreement": "r²SCAN, PBEsol, RPBE and optB86b-vdW put the migration barrier from 2.40 to 2.83 eV, a spread of 15% of r²SCAN's value."}, "rates": {"about": "Each is log₁₀ of a rate in s⁻¹, as ν exp(−E/kT) with that functional's energy. ν is 5.1 THz, the frequency in a sine-shaped well of the limiting hop's r²SCAN height, length and mass. That leaves out the entropy and the number of equivalent hops, which can add two or more decades, and an error of 0.1 eV is 0.75 decades at 400 °C.", "one pair's passages over the highest saddle": {"100 °C": {"r²SCAN": -25.6, "PBEsol": -23.2, "RPBE": -19.7, "optB86b-vdW": -20.9}, "400 °C": {"r²SCAN": -8.5, "PBEsol": -7.2, "RPBE": -5.3, "optB86b-vdW": -5.9}, "800 °C": {"r²SCAN": -0.6, "PBEsol": 0.2, "RPBE": 1.4, "optB86b-vdW": 1.0}}}, "the lowest form, in r²SCAN": {"form": "The guest is on a site of Ni, 0.04 Å from its centre. Empty site: Ni (4.0 Å from the guest).", "guest's nearest atoms' distances, Å": {"Al": [2.6, 2.6, 2.61, 2.61, 2.61, 2.61, 2.63, 2.63], "Ni": [2.84, 2.84, 2.84, 2.84, 2.88, 2.89]}, "guest's Bader charge, e": -1.48, "guest's Bader volume, Å³": 22.3, "guest's moment, μB": 0.65, "relaxation volume, Å³": 9.3, "atoms around the guest (x y z from it, Å)": "Al 1.53 -1.45 1.53; Al 1.53 1.45 1.53; Al 1.48 1.51 -1.54; Al 1.47 -1.51 -1.54; Al -1.55 1.51 1.47; Al -1.55 -1.51 1.47; Al -1.54 1.49 -1.53; Al -1.54 -1.49 -1.53; Ni -0.02 2.84 -0.01; Ni -0.02 -2.84 -0.01; Ni -0.07 0.00 2.84; Ni 2.84 0.00 -0.07; Ni -0.03 0.00 -2.88; Ni -2.89 0.00 -0.03"}, "the highest saddle, in r²SCAN": {"on a hop in which": "an atom of Ni moves 2.97 Å", "that atom's nearest atoms' distances, Å": {"Al": [2.2, 2.23, 2.32, 2.36], "Ta": [2.8]}, "guest's nearest atoms' distances, Å": {"Al": [2.59, 2.59, 2.61, 2.61, 2.62, 2.62, 2.66, 2.66], "Ni": [2.76, 2.8, 2.9, 2.92, 2.93, 2.94]}, "guest's Bader charge, e": -1.47, "guest's Bader volume, Å³": 22.7, "guest's moment, μB": 0.27, "relaxation volume, Å³": 16.2, "atoms around the guest (x y z from it, Å)": "Al -1.48 1.56 1.43; Al 1.49 1.56 1.44; Al 1.55 -1.41 -1.55; Al -1.54 -1.41 -1.56; Al -1.83 -1.46 1.16; Al 1.80 -1.44 1.26; Al 1.46 1.58 -1.57; Al -1.45 1.59 -1.57; Ni 0.01 -2.76 -0.05; Ni -0.07 -1.32 2.46; Ni 0.00 0.06 -2.90; Ni 0.01 2.92 -0.04; Ni 2.93 0.16 -0.10; Ni -2.93 0.19 -0.13"}, "path": {"about": "Energies here are r²SCAN's with the quicker settings, over form A, which is the lowest with the final ones. These hops can be repeated without end, and each round advances the guest by 2.03 Å along [1 1 0] on average.", "forms": {"A": {"energy, eV": 0.0, "form": "The guest is on a site of Ni, 0.04 Å from its centre. Empty site: Ni (4.0 Å from the guest)."}, "B": {"energy, eV": 0.59, "form": "The guest is on a site of Ni, 0.09 Å from its centre. Empty site: Ni (2.9 Å from the guest)."}, "C": {"energy, eV": 0.19, "form": "The guest is on a site of Al, 0.1 Å from its centre. Empty or shared site: Ni (2.4 Å from the guest). An atom of Al (2.6 Å from the guest) stands on a site of Ni."}}, "hops": [{"from": "A", "to": "B", "in which": "an atom of Ni moves 2.97 Å", "top, eV": 2.85}, {"from": "B", "to": "A", "in which": "an atom of Ni moves 2.97 Å", "top, eV": 2.85}, {"from": "A", "to": "C", "in which": "an atom of Al moves 2.43 Å and the guest moves 2.35 Å", "top, eV": 1.64}, {"from": "C", "to": "C", "in which": "an atom of Al moves 2.43 Å and an atom of Al moves 2.43 Å", "top, eV": 1.7}, {"from": "C", "to": "A", "in which": "an atom of Al moves 2.43 Å and the guest moves 2.35 Å", "top, eV": 1.64}]}, "notes_on_the_results": {"doubts": ["A host atom's hop limits the path, and atoms can take wrong sites well under its top. Cycles with two host atoms on wrong sites weren't tried, so the barrier is an upper bound."]}, "run_times": ["r²SCAN relaxation of the perfect supercell, in our DFT code (108 atoms): 32 s on 16 vCPUs (AMD EPYC).", "r²SCAN single points at the full cutoff, on the fine mesh with a search for lower electronic states, and on the coarse mesh, in our DFT code, 7 runs (107 to 108 atoms): 673 to 2,311 s each on 16 vCPUs (AMD EPYC, Intel Xeon).", "single points in PBEsol, RPBE, optB86b-vdW, in our DFT code, 4 runs (107 to 108 atoms): 82 to 4,312 s each on 8 vCPUs (AMD EPYC).", "relaxations of a reference crystal or molecule in each functional, in our DFT code, 8 runs (1 to 4 atoms): 4 to 18 s each on 8 vCPUs (AMD EPYC).", "a search for forms and paths with the learned potential PET-OMat-S 1.0, which only proposes structures (107 atoms): 360 s on 8 vCPUs (AMD EPYC).", "a stretch of the search for the lowest path, which is many r²SCAN relaxations and elastic bands, in our DFT code, 2 runs (107 atoms): 1,553 to 2,959 s each on 16 vCPUs (AMD EPYC).", "a search for single sites' forms with the learned potential PET-OMat-S 1.0, which only proposes structures, 2 runs (107 to 108 atoms): 87 to 409 s each on 4 vCPUs (AMD EPYC).", "r²SCAN relaxations of one site, in our DFT code, 2 runs (107 to 108 atoms): 25 to 194 s each on 8 vCPUs (AMD EPYC)."]}